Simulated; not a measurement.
{"formula": "CaPt2Al3", "space_group": "C2/m", "property": "Bader charges", "method": {"name": "r²SCAN, with Bader's analysis of the density", "program": "our DFT code", "known_error": "In our tests on over 100 crystals, our DFT code's and VASP's mean charges of an element differed by 0.01 e in the median, and by about 0.3 e at most, in perchlorates, where our DFT code's match a calculation with all the electrons."}, "notes": ["Sites are numbered by element in the order of the structure's list, and are given only where an element's atoms differ by 0.05 e or more.", "A Bader charge is not an oxidation state: in a salt it's usually smaller, and in an alloy it also counts how the atoms share the space.", "Our own script averages the atoms' charges, and gives any maximum of the density on a bond between two like atoms of a non-metal or metalloid to those atoms.", "Electrons between the atoms, as in an electride, count as an atom's unless the density has a maximum there.", "The values leave out spin–orbit coupling."], "structure": {"cell": {"a": 14.474, "b": 4.199, "c": 8.242, "beta": 113.58}, "sites": [["Ca", "4i", 0.1451, 0, 0.0809], ["Pt", "4i", 0.1703, 0, 0.6364], ["Pt", "4i", 0.484, 0, 0.8281], ["Al", "4i", 0.0189, 0, 0.3447], ["Al", "4i", 0.3229, 0, 0.5546], ["Al", "4i", 0.3801, 0, 0.268]], "relaxed_in": "r²SCAN", "starting_structure": "a calculated one from the Alexandria database"}, "values": {"mean_charges_e": {"Ca": 1.44, "Pt": -3.44, "Al": 1.81}, "charges_of_unlike_sites_e": {"Pt1": -3.93, "Pt2": -2.94, "Al1": 1.9, "Al2": 1.89, "Al3": 1.64}, "mean_basin_volumes_Å3": {"Ca": 14.5, "Pt": 37.6, "Al": 8.4}}, "ground_state": {"method": "r²SCAN", "program": "our DFT code", "energy_above_hull_meV_per_atom": 65, "magnetic_order": "none"}, "notes_on_the_results": {"notes": ["The remaining notes are on the crystal's structure and ground state.", "Another structure of this formula, one built by analogy with a form of CaPd₂Al₃, in space group P6/mmm, lies 41 meV per atom below the crystal."]}, "run_times": {"this_property": ["Our DFT code, r²SCAN single point with Bader charges (12 atoms, 441 k-points): 24 s on 16 vCPUs (Intel Xeon)."]}}